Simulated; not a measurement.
{"formula": "Rh2Sb", "space_group": "Pnma", "property": "Mössbauer parameters", "of": {"nucleus": "121Sb"}, "method": {"name": "r²SCAN", "program": "dft", "known_error": "In our tests its isomer shifts missed 16 measured ones by 0.5 mm/s on average, and its quadrupole couplings missed 83 measured ones of various elements, three of them Sb's, by 10% in the median."}, "notes": ["The parameters are for atoms at rest. Velocities are for the γ ray of 37.13 keV. The coupling is eQVzz, for the ground level's tabulated quadrupole moment Q of −543 mb (Stone, IAEA, INDC(NDS)-0833, 2021).", "The isomer shift is against InSb, from the density at the nucleus by a straight line that is fitted to the measured shifts of 16 sites. In our tests that line put InSb itself at +0.47 mm/s, and not at zero. How well it ranks similar crystals hasn't been tested.", "Spin–orbit coupling is left out, which can move the gradients at and beside Sb. In our tests it moved some heavy elements' by next to nothing, and Bi's in Bi₂Se₃ by over half."], "values": {"sites": {"Sb": {"isomer_shift_mm_per_s": 2.79, "quadrupole_coupling_mm_per_s": -4.61, "Vzz_1e21_V_per_m2": 10.5, "asymmetry": 0.52, "Vzz_axis": "at 30° to its shortest bond (to Rh)"}}}, "structure": {"cell": {"a": 5.803, "b": 4.171, "c": 7.971}, "sites": [["Rh", "4c", 0.04, 0.25, 0.1987], ["Rh", "4c", 0.1583, 0.25, 0.5691], ["Sb", "4c", 0.2171, 0.25, 0.8917]], "relaxed_in": "r²SCAN", "starting_structure": "a measured one from the Crystallography Open Database"}, "ground_state": {"method": "r²SCAN", "program": "dft", "energy_above_hull_meV_per_atom": 4, "magnetic_order": "none"}, "notes_on_the_results": {"notes": ["By Löwdin's projections, Sb's valence shell holds 1.47 s and 3.20 p electrons, of which the p orbital along the axis of Vzz holds 1.01 electrons, and the two across it 1.10 each on average. These counts move charge from anions to cations, so they compare only between sites with like neighbours, and to about 0.03 electron. In our tests an imbalance of under 0.2 electron followed the gradient poorly. In a few test crystals an s electron was worth about −19 mm/s of shift, and a p electron +1."]}, "run_times": {"this_property": ["r²SCAN single point with electric field gradients, 2 runs (12 atoms): 9 s (480 k-points) and 18 s (960 k-points) on 16 vCPUs (AMD EPYC).", "r²SCAN single point (12 atoms, 480 k-points): 18 s on 16 vCPUs (AMD EPYC).", "Together these used 12 vCPU-minutes."]}}